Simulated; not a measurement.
{"formula": "Cu2CdGeSe2S2", "space_group": "C2", "property": "self-trapping of a carrier as a small polaron", "of": {"carrier": "electron"}, "method": {"name": "r²SCAN supercell at one k-point, searched from several distortions in PBEsol, with the carrier's self-interaction avoided by taking its energy from an orbital of the distorted, neutral cell and its forces from a run with a twentieth of it, and corrected for the cell's size", "program": "VASP 6.6.1, with our DFT code for the permittivities, and pydefect 0.10.1 for the correction", "known_error": "In 34 cases in oxides and halides, of which only three were free holes, it agreed with measurement on whether a carrier traps itself."}, "notes": ["A starting distortion around a single atom was calculated for Ge and Cu, and for no other element.", "Only a few of the crystal's bonds and sites were distorted, so a trap elsewhere isn't ruled out.", "The remaining notes are on the crystal's structure and ground state.", "r²SCAN puts Cu's and Ag's filled d levels too high, so such a compound's gap is typically 0.6 to 1.1 eV too narrow, and can close."], "structure": {"cell": {"a": 12.092, "b": 5.626, "c": 5.64, "beta": 117.02}, "sites": [["Cu", "4c", 0.2505, 0, 0.2798], ["Cd", "2a", 0, 0.4955, 0], ["Ge", "2b", 0, 0.015, 0.5], ["Se", "4c", 0.1381, 0.7775, 0.8663], ["S", "4c", 0.1313, 0.2344, 0.4021]], "relaxed_in": "r²SCAN", "starting_structure": "a calculated one from the Open Quantum Materials Database"}, "values": {"trapping_energy_eV": 0.0}, "ground_state": {"method": "r²SCAN", "program": "our DFT code", "energy_above_hull_meV_per_atom": 12, "magnetic_order": "none"}, "notes_on_the_results": {"notes": ["The supercell has 48 atoms, and its images lie 10.4 Å apart. In that cell, at one mean-value k-point, away from Γ, VASP relaxed two starting distortions with PBEsol, in which none bound the electron, and then the likeliest of them with r²SCAN. In r²SCAN, at that k-point, the undistorted cell's lowest empty orbital is 29% on S, 25% on Se, 18% on Ge, 17% on Cu and 10% on Cd, counting only what lies within spheres about the atoms, which would miss much of it if it is s-like.", "No self-trapped electron was found. Held on and around one Ge (one with 2 S and 2 Se neighbours), it costs 0.67 eV more than a free electron at the conduction-band bottom, and is on the verge of spreading out. So the trapping energy is given as 0. A large polaron, wider than the cell, isn't ruled out."]}, "run_times": {"this_property": ["Our DFT code, r²SCAN single point (8 atoms, 60 k-points): 11 s on 4 vCPUs (Intel Xeon 6975P-C).", "Our DFT code, r²SCAN DFPT permittivity and Born charges with their ground state (8 atoms, 48 k-points): 1.8 min on 16 vCPUs (AMD EPYC).", "Our DFT code, r²SCAN DFPT Γ-point phonons with their ground state (8 atoms, 48 k-points): 12 min on 16 vCPUs (AMD EPYC).", "pydefect, finite-size charge corrections: 3 s on 4 vCPUs (Intel Xeon)."]}}